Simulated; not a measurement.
{"formula": "Sr4SCl6", "space_group": "P4_2/nmc", "property": "electric field gradients and quadrupole couplings", "method": {"name": "r²SCAN+rVV10", "program": "dft", "known_error": "In our tests on 74 crystals, 83 quadrupole couplings of various elements lay typically 10% from the measured ones, and within 25% four times in five, though small ones can be far off."}, "notes": ["The gradients are for atoms at rest. Vzz is the tensor's principal value of largest size. A coupling is the size of eQVzz/h, for the isotope's tabulated quadrupole moment Q (Stone, IAEA, INDC(NDS)-0833, 2021). A site's number counts its element's sites in the structure's order.", "The remaining notes are on the crystal's structure and ground state.", "The gap of a halide in r²SCAN+rVV10 is typically 25 to 35% too narrow, by our tests."], "caution": "Some of these results are doubtful; see the notes after them.", "structure": {"origin_choice": 2, "cell": {"a": 9.701, "c": 6.954}, "sites": [["Sr", "8g", 0.25, 0.0068, 0.0543], ["S", "2a", 0.75, 0.25, 0.75], ["Cl", "4d", 0.25, 0.25, 0.3091], ["Cl", "8f", 0.5368, 0.4632, 0.25]], "relaxed_in": "r²SCAN+rVV10", "starting_structure": "a calculated one from the Alexandria database"}, "values": {"sites": {"Sr": {"Vzz_1e21_V_per_m2": -6.09, "asymmetry": 0.0, "isotope": "87Sr", "quadrupole_coupling_size_MHz": 44.9, "highest_NQR_line_MHz": 7.49}, "S": {"Vzz_1e21_V_per_m2": 1.27, "asymmetry": 0.0, "isotope": "33S", "quadrupole_coupling_size_MHz": 2.14, "highest_NQR_line_MHz": 1.07}, "Cl1": {"Vzz_1e21_V_per_m2": -1.68, "asymmetry": 0.82, "Vzz_axis": "at right angles to c", "isotope": "35Cl", "quadrupole_coupling_size_MHz": 3.32, "highest_NQR_line_MHz": 1.84}, "Cl2": {"Vzz_1e21_V_per_m2": -1.37, "asymmetry": 0.37, "Vzz_axis": "at 77° to its shortest bond (to Sr)", "isotope": "35Cl", "quadrupole_coupling_size_MHz": 2.7, "highest_NQR_line_MHz": 1.38}}}, "ground_state": {"method": "r²SCAN+rVV10", "program": "dft", "energy_above_hull_meV_per_atom": 51, "magnetic_order": "none"}, "notes_on_the_results": {"notes": ["By Löwdin's projections, Cl1's p orbital along the axis of Vzz holds 1.83 electrons, and the two across it 1.82 each on average; Cl2's p orbital along the axis of Vzz holds 1.85 electrons, and the two across it 1.83 each on average. These counts move charge from anions to cations, so they compare only between sites with like neighbours, and to about 0.03 electron. In our tests an imbalance of under 0.2 electron followed the gradient poorly.", "Where the asymmetry is near 1, Vzz's sign and axis say little."]}, "run_times": {"this_property": ["r²SCAN+rVV10 single point with electric field gradients (22 atoms, 72 k-points): 10 s on 16 vCPUs (Intel Xeon).", "r²SCAN+rVV10 single point (22 atoms, 72 k-points): 17 s on 16 vCPUs (Intel Xeon).", "Together these used 7.2 vCPU-minutes."]}}